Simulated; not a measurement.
{"formula": "Ca2AlTaO6", "space_group": "P2_1/c", "property": "the electronic and static permittivities, Born charges and optical vibrations at Γ", "method": {"name": "the dielectric response, starting from the crystal as relaxed in PBE", "program": "our DFT code", "run_in": "PBE", "as_run": ["Our DFT code calculated the response to a field and the vibrations at Γ by perturbation theory in PBE, for the relaxed crystal."], "by_quantity": ["birefringence: PBE, of the electrons alone, at long wavelengths; in size", "refractive index: PBE, of the electrons alone, at long wavelengths"], "in_general": "Perturbation theory gives the electronic permittivity and, except in most magnets, the Born charges. Where it can't take the ground state's functional, another stands in. Harmonic vibrations give the ions' part. Against measurements, r²SCAN's electronic permittivity was typically 5% off (HSE06's 2%), at worst 31% high or 66% low, and the top frequency 3%. Across 120 crystals, r²SCAN's static permittivity was typically 4% off below 20, and 21% above. Our DFT code gives the electrons' response and force constants. A repeat uses VASP. Our own scripts take slopes where runs give only forces or Berry phases, impose symmetry and sum rules, find the modes, and apply Gonze and Lee's formulas."}, "notes": ["Our DFT code calculated the response to a field and the vibrations at Γ by perturbation theory in PBE, for the relaxed crystal."], "structure": {"cell": {"a": 5.402, "b": 5.475, "c": 9.375, "beta": 125.06}, "sites": [["Ca", "4e", 0.241, 0.0371, 0.7489], ["Al", "2a", 0, 0, 0], ["Ta", "2d", 0.5, 0, 0.5], ["O", "4e", 0.1694, 0.2165, 0.4618], ["O", "4e", 0.2447, 0.709, 0.461], ["O", "4e", 0.3193, 0.0175, 0.2455]], "relaxed_in": "PBE", "starting_structure": "a calculated one from the Open Quantum Materials Database"}, "values": {"electronic_permittivity": 4.31, "static_permittivity": 24.2, "refractive_index": 2.075, "birefringence": 0.017, "lowest_optical_vibration_at_Γ_in_cm⁻¹": 101, "highest_vibration_at_Γ_without_the_longitudinal_shift_in_cm⁻¹": 809, "highest_vibration_at_Γ_with_the_longitudinal_shift_in_cm⁻¹": 809}, "notes_on_the_results": {"notes": ["Electronic permittivity ε∞, with the ions held: 4.30 along b, and from 4.27 to 4.34 in the plane of a and c, with a mean of 4.31. Well below the gap and above the vibrations, the mean gives a refractive index of 2.075, and the birefringence is 0.017.", "Born charges in e, as means over directions: Ca +2.49, Al +3.86, Ta +6.03, O1 −2.47 (principal values −3.71, −1.86 and −1.84), O2 −2.48 (principal values −3.80, −1.85 and −1.80), O3 −2.48 (principal values −3.75, −1.94 and −1.75).", "Static permittivity, with the ions free and the cell held: 24.5 along b, and from 22.9 to 25.3 in the plane of a and c, with a mean of 24.2. Of the 19.9 that the ions add to the mean, 3.14 comes from the vibration at 259 cm⁻¹ (kinetic energy 61% O and 31% Ta), 2.66 from that at 258 cm⁻¹ (60% O and 29% Ta) and 2.55 from that at 267 cm⁻¹ (69% O and 23% Ta). The lowest vibration that adds 0.1 or more is at 104 cm⁻¹ (68% Ta and 24% Ca), and adds 0.13. The polar vibrations' mean frequency, weighted by what each adds and taken over inverse squares, is 230 cm⁻¹.", "Optical vibrations at Γ, without the longitudinal shift, run from 101 to 809 cm⁻¹, and number 57. The lowest one's kinetic energy is 68% Ta, 20% Ca and 10% O, and the highest one's 100% O. With the field that a long polar wave brings, the polar vibrations reach 753 cm⁻¹ at most, so the highest frequency is still the 809 of one that isn't polar."]}, "run_times": {"this_calculation": ["Our DFT code, PBE DFPT Γ-point phonons, permittivity and Born charges with their ground state (20 atoms, 36 k-points, 144-point k-mesh for the field's response in a reduced basis): 82 s on 16 vCPUs (AMD EPYC)."]}}